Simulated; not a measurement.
{"molecule": "HMe-amd", "what": "The cross section and rate for the ionisation of N,N'-dimethylacetamidine by electrons, with its polarisability, in the gas", "formula": "C4H10N2", "smiles": "CN=C(C)NC", "about": "Each species is calculated as one molecule in vacuum, in its lowest form found. Molecules are chosen to fill series, and some have never been made.", "method": {"structure": "The lowest form found of the neutral, a singlet, from starts that the learned potential OrbMol-v2 proposed. It was relaxed in ωB97X-D3(BJ), in PySCF.", "cross_section": "The binary-encounter-Bethe (BEB) model of Kim and Rudd (Phys. Rev. A 50, 3954), a formula with no fitted constant, on the binding and kinetic energies of Hartree–Fock orbitals from PySCF 2.15.1. Those are in def2-TZVP. The level with the largest share (99%) of the orbital that ωB97X-D3(BJ)'s ion lacks is moved to ωB97M-V's vertical ionisation energy, as is any that lies above that, and the others keep Hartree–Fock's energies, which are often too deep. The rates depend strongly on those levels, so they're rougher than the peak. It's the total over all the ions that a collision gives, but leaves out excitation followed by autoionisation. Orbitals of like energies are listed together.", "on_G₀W₀'s_levels": "The same sum, on ωB97X-D3(BJ)'s orbitals in that basis, with their binding energies from PySCF's G₀W₀ (density-fitted, by analytic continuation), and with no level moved. Each estimates a band of the photoelectron spectrum, without spin–orbit coupling, though beyond about 20 eV a real band often breaks up into satellites. Levels that DFT puts deeper than 40 eV only keep DFT's energies, and are marked so. A level's make-up is Löwdin's, in the free atoms' orbitals.", "dipole_and_polarisability": "ωB97M-V without its VV10 term, in PySCF, with all electrons in x2c-TZVPPall and diffuse functions. The polarisability is the electronic part alone, from the dipole in small static fields."}, "checks_against_measurements": ["On 13 measured peak cross sections of main-group molecules (etchants, CO2 and halides of Si, Ga, Ge and Sn), BEB on Hartree–Fock's levels is off by a mean of 1.54 Å² (20.6%), and it misses the limits that were set beforehand (20% in values, 50% in their differences, and 85% of those with the right sign). Its mean signed error is -9.8%, and its largest is 3.71 Å². Its differences between related molecules are 38% off, and 10 of the 11 that are clearly not zero have the right sign. On those 13, BEB on G₀W₀'s levels is off by 22.7%, and misses the limits too. On 7 more (alcohols, oxides of nitrogen and C2H2), which are too few to judge, the two are off by 12.5% and 20.6%, or 16.1% and 19.5% with a rough value for SiMe4.", "The rates, and the cross sections away from the peak, aren't checked.", "On 240 measured photoelectron bands up to 20 eV, of 50 small closed-shell molecules with no metal (matched in order), G₀W₀ is off by a mean of 0.24 eV (1.6%) and at most 1.0 eV, which passes the limit of 3% that was set beforehand. On 58 measured first bands of closed shells, many with heavy atoms, G₀W₀ is off by a mean of 0.15 eV (1.3%) and at most 0.5 eV, which passes the limit of 3% that was set beforehand. Radicals' aren't checked.", "On 16 measured polarisabilities (of hydrides, halides, three metallocenes and OsO4), ωB97M-V is off by a mean of 0.31 Å³ (3.6%), which passes the limit of 6% that was set beforehand, as do its trends. Its mean signed error is -2.2%, and its largest is 0.93 Å³. Its differences between related molecules are 11% off, and 23 of the 23 that are clearly not zero have the right sign."], "vertical_ionisation_energy_eV": {"ωB97M-V": 8.24, "PBE0-D3(BJ)": 8.09, "r²SCAN-D4": 8.0, "B2GP-PLYP-D3(BJ)": 8.31, "CCSD(T)": 8.36}, "Hartree–Fock_orbitals_[binding_eV,kinetic_eV,electrons]": [[9.0, 43.0, 2, "moved to the ionisation energy"], [10.4, 46.7, 2], [12.2, 35.6, 2], [14.1, 34.8, 2], [14.8, 30.0, 6], [15.5, 34.8, 2], [15.8, 30.5, 2], [16.9, 26.9, 2], [17.5, 35.0, 2], [18.2, 35.3, 2], [20.2, 41.0, 2], [24.5, 39.3, 2], [25.1, 38.8, 2], [27.2, 37.8, 2], [31.6, 51.1, 2], [34.4, 49.0, 2], [306.2, 435.9, 8], [422.8, 601.8, 4]], "BEB_cross_section_Å²": {"10 eV": 0.31, "12 eV": 0.81, "15 eV": 1.82, "20 eV": 4.7, "30 eV": 9.34, "50 eV": 13.5, "70 eV": 14.5, "100 eV": 14.2, "200 eV": 11.4, "500 eV": 6.76, "1000 eV": 4.11}, "its_peak": {"eV": 78, "Å²": 14.5}, "BEB_rate_coefficient_for_Maxwellian_electrons_m³_per_s": {"kT = 2 eV": {"value": 4.4e-16, "with_the_methods'_highest_and_lowest_ionisation_energies": [4.2e-16, 5e-16]}, "kT = 3 eV": {"value": 3e-15, "with_the_methods'_highest_and_lowest_ionisation_energies": [2.9e-15, 3.2e-15]}, "kT = 5 eV": {"value": 1.8e-14, "with_the_methods'_highest_and_lowest_ionisation_energies": [1.8e-14, 1.9e-14]}, "kT = 10 eV": {"value": 9.5e-14, "with_the_methods'_highest_and_lowest_ionisation_energies": [9.4e-14, 9.6e-14]}}, "on_G₀W₀'s_levels": {"G₀W₀_levels_[binding_eV,kinetic_eV,electrons,make-up]": [[8.5, 45.2, 2, "81% N 2p"], [9.1, 48.1, 2, "66% N 2p"], [11.4, 36.1, 2, "42% C 2p, 35% N 2p"], [13.3, 36.0, 2, "53% C 2p, 29% H 1s"], [13.8, 30.8, 2, "55% C 2p, 35% H 1s"], [14.1, 28.0, 2, "58% C 2p, 34% H 1s"], [14.1, 33.0, 2, "52% C 2p, 32% H 1s"], [14.5, 36.3, 2, "52% C 2p, 22% H 1s"], [14.8, 30.9, 2, "54% C 2p, 26% H 1s"], [15.6, 27.1, 2, "55% C 2p, 21% N 2p"], [16.0, 34.8, 2, "49% C 2p, 24% N 2p"], [16.7, 36.3, 2, "46% C 2p, 20% H 1s"], [18.4, 41.4, 2, "38% N 2p, 22% H 1s"], [22.1, 40.2, 4, "38% C 2s, 30% H 1s"], [23.9, 38.8, 2, "47% C 2s, 24% H 1s"], [27.0, 51.6, 2, "44% N 2s, 24% C 2p"], [29.3, 49.6, 2, "44% N 2s, 30% C 2s"], [280.1, 435.5, 8, "99% C 1s", "DFT's"], [391.6, 601.3, 4, "100% N 1s", "DFT's"]], "BEB_cross_section_Å²": {"10 eV": 0.347, "12 eV": 0.973, "15 eV": 2.31, "20 eV": 5.77, "30 eV": 10.9, "50 eV": 15.3, "70 eV": 16.2, "100 eV": 15.8, "200 eV": 12.6, "500 eV": 7.39, "1000 eV": 4.48}, "its_peak": {"eV": 75, "Å²": 16.2}, "BEB_rate_coefficient_for_Maxwellian_electrons_m³_per_s": {"kT = 2 eV": 5.2e-16, "kT = 3 eV": 3.6e-15, "kT = 5 eV": 2.2e-14, "kT = 10 eV": 1.1e-13}, "agreement": "Its first level, at 8.48 eV, is 3% above ωB97M-V's vertical ionisation energy. Its peak is 12% above that on Hartree–Fock's levels, and its rate at kT = 3 eV is 20% above theirs."}, "in_ωB97M-V": {"dipole_moment_D": 2.48, "mean_polarisability_Å³": 10.5}, "atoms_in_ωB97X-D3(BJ)_Å": "C 0.000 0.000 0.000; N 1.399 -0.361 0.127; C 1.724 -1.584 -0.040; C 0.771 -2.705 -0.392; N 3.036 -1.965 0.137; C 4.064 -0.965 0.337; H -0.112 1.082 0.165; H -0.410 -0.225 -1.003; H -0.642 -0.514 0.740; H 0.003 -2.807 0.391; H 0.249 -2.482 -1.334; H 1.285 -3.672 -0.494; H 3.312 -2.844 -0.263; H 3.851 -0.385 1.247; H 4.116 -0.249 -0.502; H 5.034 -1.468 0.451", "run_times": ["ωB97X-D3(BJ) relaxations of a neutral species, with its vibrations, and its single points in four functionals and with spin–orbit coupling, and its ions at that structure, its Hartree–Fock orbitals and its dipole in small fields, in PySCF (16 atoms): 409 s on 8 vCPUs (AMD EPYC).", "ωB97X-D3(BJ) single points of a neutral and its cation, with the neutral's Hartree–Fock orbitals and G0W0 levels, in PySCF (16 atoms): 58 s on 4 vCPUs (AMD EPYC)."]}